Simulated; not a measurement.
{"formula": "SrTiO3", "space_group": "Imma", "property": "Seebeck coefficient against doping and temperature", "of": {"carriers": "electrons"}, "method": {"name": "Boltzmann equation at a constant relaxation time, on r²SCAN's bands with spin–orbit coupling", "program": "The DFT code and BoltzTraP2 26.3.1"}, "notes": ["BoltzTraP2 interpolated the bands from 432 k-points that symmetry leaves distinct, and misses further points near the edges by about 1 meV.", "Each mass is that of one parabolic band with as many electrons and the same conductivity or Seebeck coefficient.", "The values without an axis are for grains of all orientations side by side.", "While one sign of carrier conducts, the coefficient depends on how the relaxation time changes with energy, and not on its length. The second set of values has scattering in proportion to the density of states, which in doped crystals missed measurements by more, nearly always falling short, and sometimes had the wrong sign.", "Doping only moves the Fermi level in the static crystal's bands, which is crude at 10²¹ per cm³. Phonon drag and polarons are left out, and whether the crystal can be so doped or so heated isn't calculated.", "The remaining notes are on the crystal's structure and ground state.", "The gap in r²SCAN is typically 20 to 30% too narrow, by our tests."], "caution": "Some of these results are doubtful; see the notes after them.", "structure": {"cell": {"a": 5.522, "b": 7.805, "c": 5.53}, "sites": [["Sr", "4e", 0, 0.25, 0.5003], ["Ti", "4a", 0, 0, 0], ["O", "4e", 0, 0.25, 0.0228], ["O", "8g", 0.25, 0.5115, 0.25]], "relaxed_in": "r²SCAN", "starting_structure": "a calculated one from the Open Quantum Materials Database"}, "values": {"net_doping_per_cm3": [1e+18, 1e+19, 1e+20, 1e+21], "seebeck_coefficient_microvolt_per_K": {"300 K": [-611, -414, -226, -84], "600 K": [-712, -514, -318, -140], "900 K": [-762, -563, -366, -176]}, "seebeck_coefficient_with_scattering_by_density_of_states_microvolt_per_K": {"300 K": [-530, -335, -161, -53], "600 K": [-646, -449, -258, -106], "900 K": [-711, -513, -318, -144]}, "seebeck_coefficient_by_axis_microvolt_per_K": {"a": {"300 K": [-609, -412, -224, -84], "600 K": [-710, -512, -317, -139], "900 K": [-760, -562, -365, -176]}, "b": {"300 K": [-617, -419, -230, -85], "600 K": [-714, -516, -320, -141], "900 K": [-763, -565, -368, -178]}, "c": {"300 K": [-609, -412, -225, -84], "600 K": [-710, -512, -317, -139], "900 K": [-761, -562, -365, -176]}}, "conductivity_over_relaxation_time_1e18_per_ohm_m_s": {"300 K": [0.038, 0.38, 3.8, 37], "600 K": [0.037, 0.37, 3.7, 36], "900 K": [0.035, 0.35, 3.5, 34]}, "conductivity_over_relaxation_time_by_axis_1e18_per_ohm_m_s": {"a": {"300 K": [0.039, 0.39, 3.9, 37], "600 K": [0.038, 0.38, 3.7, 36], "900 K": [0.036, 0.36, 3.6, 35]}, "b": {"300 K": [0.035, 0.36, 3.6, 36], "600 K": [0.035, 0.35, 3.5, 35], "900 K": [0.034, 0.34, 3.4, 34]}, "c": {"300 K": [0.039, 0.39, 3.9, 37], "600 K": [0.037, 0.37, 3.7, 36], "900 K": [0.036, 0.36, 3.6, 34]}}, "fermi_level_above_the_conduction_band_bottom_eV": {"300 K": [-0.11, -0.05, 0.02, 0.14], "600 K": [-0.28, -0.16, -0.04, 0.12], "900 K": [-0.48, -0.3, -0.12, 0.09]}, "conductivity_mass_in_electron_masses": {"300 K": [0.74, 0.74, 0.74, 0.77], "600 K": [0.76, 0.77, 0.77, 0.79], "900 K": [0.8, 0.8, 0.8, 0.82]}, "seebeck_mass_in_electron_masses": {"300 K": [2.5, 2.5, 2.6, 2.9], "600 K": [2.7, 2.7, 2.7, 2.8], "900 K": [2.7, 2.7, 2.7, 2.6]}, "highest_power_factor_over_relaxation_time_1e10_W_per_m_K2_s": {"300 K": 27, "600 K": 69, "900 K": 110}, "doping_at_that_power_factor_per_cm3": {"300 K": 7e+20, "600 K": 9e+20, "900 K": 1e+21}, "seebeck_coefficient_at_that_power_factor_microvolt_per_K": {"300 K": -105, "600 K": -148, "900 K": -176}, "gap_of_these_bands_eV": 2.29}, "ground_state": {"method": "r²SCAN", "program": "dft", "energy_above_hull_meV_per_atom": 0, "magnetic_order": "none"}, "notes_on_the_results": {"notes": ["The bands have a gap of 2.29 eV, against a gap of 2.31 eV without spin–orbit coupling.", "Within 0.3 eV of their bottom, the conduction bands have minima at Γ (one valley, shared by 2 bands) and at Γ (one valley, 0.03 eV higher).", "The highest power factor is sought among the dopings of 10¹⁷ to 10²¹ per cm³ that give the coefficient the carriers' own sign, and leave the Fermi level within 0.5 eV of the gap. At 900 K it is still rising at one of those limits.", "The remaining notes are on the crystal's structure and ground state.", "The crystal's relaxation began in space group Pnma with 20 atoms in the primitive cell, and ended within 0.03 Å of the higher symmetry of space group Imma."], "on_the_method": {"known_error": "In our only tests with gaps over 1 eV in r²SCAN, on three oxides and TiCoSb, whose gaps reach 2.2 eV, it fell short of all 14 measured coefficients, typically by a third."}}, "run_times": {"this_property": ["r²SCAN+SOC single point with band energies, 3 runs (10 atoms, 4×4×4 k-mesh): from 12 s (bands at 58 k-points) to 23 s (bands at 188 k-points) on 16 vCPUs (AMD EPYC), summing to 58 s.", "BoltzTraP2, band interpolation and Boltzmann transport (10 atoms, 12 bands, 432 irreducible k-points): 7 s on 4 vCPUs (AMD EPYC).", "BoltzTraP2, band interpolation and search for valleys (10 atoms, 12 bands, 432 irreducible k-points): 5 s on 4 vCPUs (AMD EPYC).", "Together these used 16 vCPU-minutes."]}}